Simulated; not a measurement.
{"formula": "Sr2P", "space_group": "R-3m", "property": "relaxed structure and formation energy", "method": {"name": "r²SCAN+rVV10", "program": "our DFT code", "known_error": "On layered crystals in our tests, it missed measured formation enthalpies by 0.08 eV per atom and volumes by 1.9% on average. Its competing phases and elements may have used any of our builds. Put on one zero, their energies agreed within 0.13 meV per atom in nine of ten, but about one magnetic run in fifty ended in another state."}, "notes": ["A learned potential took the relaxation's first steps, and DFT finished it. No distortion of lower symmetry was looked for, except any that an order of spins or orbitals brings, so the crystal may be unstable against one.", "The hull is built from a list of measured and predicted phases of these elements, in the same method. Most of those were relaxed by a learned potential and then loosely by DFT, which in a few left the potential's cell as it was.", "The states at the Fermi level are averaged over about 0.1 eV.", "The formation energy is relative to fcc Sr (ferromagnetic in r²SCAN+rVV10, unlike the real metal; the moments lower that metal by about 8 meV per Sr atom) and black P (measured enthalpies usually start from red P or else from white P, which lies higher)."], "caution": "Some of these results are doubtful; see the notes after them.", "structure": {"cell": {"a": 4.47, "c": 21.189}, "sites": [["Sr", "6c", 0, 0, 0.2604], ["P", "3a", 0, 0, 0]], "relaxed_in": "r²SCAN+rVV10", "before_relaxation": {"source": "a calculated one from the Open Quantum Materials Database", "space_group": "R-3m", "cell": {"a": 4.445, "c": 22.182}, "sites": [["Sr", "6c", 0, 0, 0.2629], ["P", "3a", 0, 0, 0]]}}, "values": {"formation_energy_eV_per_atom": -1.012, "energy_above_hull_meV_per_atom": 69, "cohesive_energy_eV_per_atom": 3.49, "band_gap_eV": 0.0, "states_at_fermi_level_per_eV_per_atom": 0.3, "unenhanced_sommerfeld_coefficient_mJ_per_K2_per_mol_of_atoms": 0.72, "density_g_per_cm3": 2.8, "volume_Å3_per_atom": 40.73, "magnetic_order": "ferromagnetic", "kind_of_order_is_decided_in_this_method": false, "net_moment_μB_per_formula_unit": 0.81, "dimensions_of_bonding": 2, "is_polar": false, "nearest_neighbours_Å": {"Sr–P": 3.01}, "neighbours": {"Sr": "3 P at 3.01 Å [SrP₃, with angles of 96°]", "P": "6 Sr at 3.01 Å [PSr₆ octahedron, angles 84 to 96°]"}, "lowest_mixture_of_other_formulas": [{"formula": "Sr5P3", "space_group": "P6_3/mcm", "share_of_atoms": 0.889, "formation_energy_eV_per_atom": -1.217, "structure_is_by_analogy": true}, {"formula": "Sr", "share_of_atoms": 0.111}], "energy_above_that_mixture_meV_per_atom": 69}, "notes_on_the_results": {"notes": ["Through its 3 P, Sr shares edges with 3 Sr, and corners with 9 Sr (Sr–P–Sr 96 to 180°).", "The strongest bonds, judged by their lengths, form layers, and the shortest contact between those is Sr–Sr at 4.74 Å.", "An estimate puts this formula's other structure higher. It rests on a stored DFT result in VASP's r²SCAN, shifted by a fit to the scale of our DFT code's r²SCAN+rVV10. Only the shift depends on a structure that a learned potential relaxed. The nearest is in space group I4/mmm, and is estimated to lie about 35 meV per atom higher.", "The relaxed crystal is itself among the listed phases, one from OQMD.", "The magnetic order is undecided, since no order with opposed spins was tried. DFT often gives a metal weak moments that the real one lacks, so this one's may not be real."]}, "run_times": {"relaxation_and_ground_state": ["The learned potential PET-MAD, first guess at the structure, which DFT may not use (3 atoms): 12 s on 4 vCPUs (AMD EPYC).", "Our DFT code, r²SCAN+rVV10 single point, 4 runs (3 atoms): from 6 s (256 k-points, light settings) to 9 s (256 k-points, spin-polarised, light settings) on 4 vCPUs (AMD EPYC), summing to 29 s.", "Our DFT code, r²SCAN+rVV10 relaxation, 3 runs (3 atoms): from 8 s (1,728 k-points, 4 steps) to 19 s (2,048 k-points, spin-polarised, 5 steps) on 16 vCPUs (AMD EPYC), summing to 37 s.", "Our DFT code, r²SCAN+rVV10 relaxation (3 atoms, 338 k-points, 6 steps): 12 s on 4 vCPUs (AMD EPYC).", "Our DFT code, r²SCAN+rVV10 single point with band energies (3 atoms, 2,048 k-points, bands at 213 k-points, spin-polarised): 11 s on 16 vCPUs (AMD EPYC).", "Together these used 16 vCPU-minutes."]}}